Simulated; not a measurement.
{"series": "Si3H8* → SiH3SiH2SiH2* + H* on Mo₃Si(110)", "what_changes": "the layer that covers the face", "about": "These values are gathered from the members' own records, and the series may have further members that aren't given here. A pair of members is compared in the methods that have both. The methods disagree on it if two put it in opposite orders, each by more than any stated margin, and it's otherwise too close to tell if one is within that margin. Signs are counted likewise. A percentage is null where the mean size is within the margin. Agreement between methods doesn't show that they're right.", "quantities": [{"quantity": "the top above the free molecule, in eV", "methods_and_checks": ["Plane-wave PAW DFT. rev-vdW-DF2 made the structures and vibrations, from starts that learned potentials proposed, and r²SCAN+rVV10, optB88-vdW and RPBE are single points on those structures. optB88-vdW is close kin to rev-vdW-DF2, so their agreement shows little. RPBE has no dispersion, so it binds large fragments too weakly, to the slab and to each other. A star marks what is adsorbed. Energies are electronic, with no zero-point energy unless they say so. PET-MAD ran with D3 dispersion. A covered cell keeps its whole layer, and no barrier to getting through that is counted. Against 15 barriers of small molecules on Ru, Rh, Ir and NiAl, derived from measurements (three are those of functionals that match molecular beams, one of them RPBE), the mean absolute error was 0.41 eV (46% of the mean size) in rev-vdW-DF2, 0.50 (55%) in r²SCAN+rVV10, 0.35 (39%) in optB88-vdW and 0.16 (18%) in RPBE. On average rev-vdW-DF2 put the 7 from the gas 0.56 eV (77%) too low, the 5 splittings on the surface 0.29 eV (31%) too low and the 3 recombinations 0.28 eV (22%) too high. In rev-vdW-DF2, 29 differences between them of over 0.2 eV (0.87 on average) were 58% off, and 86% had the right sign. So rev-vdW-DF2 missed our pass mark (0.2 eV and 25%, with differences under 50% off and 85% right in sign). RPBE met it. Trends between faces are barely tested. No measured case had a halogen, a precursor or a large ligand, or was on Mo or a silicide. That check is of clean faces. Among spectators only two values were checked, water's binding among O on Ru and CO's barrier to burning among O on Rh (with 0.44 of a layer, against the measured 0.5), and the mean absolute error was 0.18 eV (20% of the mean size) in rev-vdW-DF2, 0.33 (37%) in r²SCAN+rVV10, 0.18 (21%) in optB88-vdW and 0.27 (30%) in RPBE. These are too few for a pass."], "members": [{"member": "none", "rev-vdW-DF2": -1.99, "r²SCAN+rVV10": -2.06, "optB88-vdW": -1.79, "RPBE": -0.78}, {"member": "CO*, 4 in the cell, or 3.0 a nm²", "note": "Its own record lists doubts.", "rev-vdW-DF2": -1.95, "r²SCAN+rVV10": -2.02, "optB88-vdW": -1.77, "RPBE": -0.66}, {"member": "N(CH3)2*, 5 in the cell, or 3.7 a nm²", "note": "Its own record lists doubts. ", "rev-vdW-DF2": -1.25, "r²SCAN+rVV10": -1.53, "optB88-vdW": -1.17, "RPBE": 0.15}, {"member": "PF3*, 5 in the cell, or 3.7 a nm²", "note": "Its own record lists doubts. ", "rev-vdW-DF2": -1.29, "r²SCAN+rVV10": -1.43, "optB88-vdW": -1.19, "RPBE": 0.68}, {"member": "I*, 8 in the cell, or 5.9 a nm²", "note": "On the lowest proposed path DFT found no saddle, and its start relaxed straight to the products. Its own record lists doubts.", "r²SCAN+rVV10": 0.51, "optB88-vdW": 0.57, "RPBE": 1.89}, {"member": "Br*, 10 in the cell, or 7.4 a nm²", "note": "On the lowest proposed path DFT couldn't converge this step's saddle, so the barrier is only an estimate, which may be too high or too low. Its own record lists doubts. ", "rev-vdW-DF2": 0.66, "r²SCAN+rVV10": 0.7, "optB88-vdW": 0.82, "RPBE": 2.31}, {"member": "Cl*, 12 in the cell, or 8.9 a nm²", "note": "Its own record lists doubts. ", "r²SCAN+rVV10": 1.2, "optB88-vdW": 1.24, "RPBE": 2.77}, {"member": "Si*, 12 in the cell, or 8.9 a nm²", "note": "Its own record lists doubts.", "rev-vdW-DF2": -0.18, "r²SCAN+rVV10": -0.17, "optB88-vdW": -0.18, "RPBE": 1.08}, {"member": "F*, 20 in the cell, or 14.8 a nm²", "note": "Its own record lists doubts. ", "r²SCAN+rVV10": -0.02, "optB88-vdW": 0.17, "RPBE": 1.58}, {"member": "O*, 23 in the cell, or 17.0 a nm²", "note": "Its own record lists doubts. ", "r²SCAN+rVV10": 0.53, "optB88-vdW": 0.42, "RPBE": 1.7}]}]}